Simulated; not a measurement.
{"formula": "CsNa3P4O12·4H2O", "space_group": "Imm2", "property": "lattice thermal conductivity", "of": {"temperature_K": 300}, "method": {"name": "the phonons' Boltzmann equation with three-phonon, four-phonon and isotope scattering, and wave-like tunnelling between branches, on forces from r²SCAN", "program": "The DFT code, phono3py 4.13 and FourPhonon 1.3, with our own scripts for the force constants", "known_error": "In our tests near 300 K, some in PBEsol, crystals that were too anharmonic for this method or had imaginary modes came out at 0.3 to 4 times the measured value."}, "notes": ["Wavevectors q are in the reciprocal axes of the conventional cell.", "The remaining notes are on the crystal's structure and ground state.", "The gap in r²SCAN is typically 20 to 30% too narrow, by our tests."], "caution": "Some of these results are doubtful; see the notes after them.", "values": {"conductivity_W_per_m_K": null}, "structure": {"cell": {"a": 7.765, "b": 14.376, "c": 6.949}, "sites": [["Cs", "2a", 0, 0, -0.0099], ["Na", "2b", 0, 0.5, 0.3217], ["Na", "4d", 0, 0.2795, 0.2729], ["H", "8e", 0.0993, 0.2444, 0.9038], ["H", "8e", 0.0989, 0.3598, 0.6557], ["P", "8e", 0.1952, 0.1018, 0.5039], ["O", "4c", 0.2016, 0, 0.4043], ["O", "4d", 0, 0.1066, 0.5802], ["O", "4d", 0, 0.2147, 0.9626], ["O", "4d", 0, 0.3696, 0.5718], ["O", "8e", 0.1962, 0.3953, 0.1789], ["O", "8e", 0.2215, 0.169, 0.3429]], "relaxed_in": "r²SCAN", "starting_structure": "a measured one from the Crystallography Open Database"}, "ground_state": {"method": "r²SCAN", "program": "dft", "energy_above_hull_meV_per_atom": 33, "magnetic_order": "none"}, "notes_on_the_results": {"notes": ["The conductivity isn't settled, since the calculation gives its phonons a mean width of 15.2% of their frequencies, counting none as over 100%, which is too wide for the method, whose limit is 8%. That width may be the method's error, since the crystal has stiff bonds, with phonons up to 3663 cm⁻¹, and where such bonds swing, as in a molecular ion, this method can overstate four-phonon scattering. Without four-phonon scattering, whose calculated rates are unsure once they are so high, the mean width would be 5.1%. The fitted force constants give no imaginary phonon.", "The solution itself came to 1.16 W/(m K), as a mean over directions. That and the figures below may be far off, and count as no values. In our tests, crystals that were too anharmonic mostly came out at 0.4 to 0.9 times their measured conductivities, but CuI at 4 times. The force constants were fitted to the forces in 70 randomly displaced supercells, with Born charges found by perturbation theory with r²SCAN.", "By direction, the solution came to 1.72 W/(m K) along a, 0.88 along b and 0.90 along c.", "The heat capacity is 2.08 MJ/(m³ K). In displacements as large as classical thermal motion's, the cubic forces are 17% of the harmonic ones. The strongest bonds set that figure, which says little of a loosely held atom. Over all the modes, most of which carry little heat, the phonons' widths are on average 15.2% of their frequencies, and would be 5.1% without four-phonon scattering. Four-phonon collisions make 25% of the scattering of those that carry the heat.", "Half of the heat is carried by phonons below 54 cm⁻¹, and nine tenths below 128, in a spectrum that reaches 3663 and whose widest gap runs from 1710 to 3546. Half is carried by free paths of over 4.4 nm, in modes that hold 0.96% of the heat capacity. Half is carried by phonons that are faster than 1.9 km/s, and half by those that live longer than 2.1 ps. These medians follow whichever modes still carry the heat, so more scattering can raise them.", "By frequency, in steps of 25 cm⁻¹ from zero, the shares of the heat are 16, 33, 28, 10, 4, 2, 1, 1 and 1%, with 5% above 225. By branch, counted from the lowest at each wavevector, the first 6 carry 13, 16, 10, 16, 14 and 6%, and the other 90 together 26%.", "These are the 8 modes with the largest shares of the heat on this mesh of 150 wavevectors, each with its number of equivalent wavevectors, its frequency, speed and lifetime, and their joint share: branch 4 at q = (0, 1/3, 0), ×2, 37 cm⁻¹, 4.2 km/s, 5.8 ps, 5.9%; branch 2 at q = (1/5, 0, 0), ×2, 23 cm⁻¹, 2.5 km/s, 9.0 ps, 3.8%; branch 4 at q = (0, 0, 1/5), ×2, 39 cm⁻¹, 3.8 km/s, 3.4 ps, 3.7%; branch 5 at q = (1/5, 0, 1/5), ×4, 60 cm⁻¹, 3.6 km/s, 2.1 ps, 3.3%; branch 1 at q = (0, 1/3, 0), ×2, 17 cm⁻¹, 2.1 km/s, 12 ps, 3.2%; branch 2 at q = (0, 1/3, 1/5), ×4, 33 cm⁻¹, 2.5 km/s, 4.2 ps, 3.1%; branch 2 at q = (0, 1/3, 0), ×2, 20 cm⁻¹, 1.9 km/s, 13 ps, 2.8%; branch 1 at q = (1/5, 1/3, 0), ×4, 27 cm⁻¹, 2.1 km/s, 4.8 ps, 2.4%. The modes nearest Γ also stand for the longer waves that the mesh misses, so their shares, and those of the lowest frequencies, depend on the mesh. The four-phonon rates are sampled at random, so the lifetime and share of a mode that is scattered mostly that way can be far off.", "It would be 14% higher without four-phonon scattering, the same with one isotope of each element, and the same by relaxation times. Tunnelling between modes gives 67% of it, or 0.78 W/(m K), which is left out of the shares of the heat above. Our own correction for the longest sound waves, which phono3py's mesh samples poorly, gives 5% of the conductivity. In grains of 100 nm, whose walls scatter every phonon, it is 1.13 W/(m K), or 97% as much. That includes 0.78 W/(m K) of tunnelling, which was calculated again with the walls' scattering added to the modes' widths. Of the heat in those grains, tunnelling aside, half is carried below 57 cm⁻¹ and nine tenths below 134, and the lowest three branches carry 37%. With tunnelling, the conductivity within such a grain is 1.68 W/(m K) along a, 0.84 along b and 0.88 along c. Tunnelling isn't calculated again for the mean values without four-phonon scattering and with one isotope of each element, but is held at 0.78 W/(m K).", "By the fitted force constants, the lowest optical mode at Γ is 33 cm⁻¹, moving the atoms mostly along a, with 76% of its kinetic energy on Cs and 14% on O; and the lowest mode of the waves that double the cell, at q = (0, 1/2, 1/2), is 24 cm⁻¹, moving the atoms mostly along a, with 89% of its kinetic energy on Cs. Under 40 cm⁻¹ the fit can be off by tens of cm⁻¹, and can hide a weak instability. A mode can be low because its atoms are heavy, so these shares needn't show which atom is held most loosely.", "At 300 K its phonons are strongly damped. Heat then also shifts their frequencies, which is left out, and can change the value by a third or more. The widths and the four-phonon share may be too high, and the conductivity too low, since the crystal has stiff bonds, with phonons up to 3663 cm⁻¹, and where such bonds swing, as in a molecular ion, this method can overstate four-phonon scattering. Hydrogen's zero-point motion is large, and its effect on the force constants is left out. In our test, r²SCAN gave LiH 1.5 times its measured conductivity, and NaH 3 times a pressed pellet's.", "A separate calculation of its harmonic spectrum, by frozen waves, found no imaginary mode at its own wavevectors."]}, "run_times": {"this_property": ["Drawing of randomly displaced supercells: 4 s on 4 vCPUs (AMD EPYC).", "r²SCAN single point, 74 runs: from 7 s (128 atoms, 2 k-points) to 28 s (160 atoms, 4 k-points) on 16 vCPUs (AMD EPYC), summing to 17 min.", "r²SCAN DFPT permittivity and Born charges with their ground state (32 atoms, 32 k-points, further k-points of its own for the field's response): 18 s on 16 vCPUs (AMD EPYC).", "phono3py and FourPhonon, phonon Boltzmann transport with three-phonon scattering and randomly sampled four-phonon processes, after a fit of force constants to given forces (32 atoms, 150 three-phonon q-points): 14 min on 16 vCPUs (AMD EPYC).", "Together these used 8.3 vCPU-hours."]}}